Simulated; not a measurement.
{"material": "amorphous As₃₇Sb₈Se₅₅", "family": "chalcogenide glasses", "design": {"Ge": 0, "As": 37, "Sb": 8, "Si": 0, "Ga": 0, "chalcogens": {"Se": 100}}, "nominal_atomic_percent": {"As": 37, "Sb": 8, "Se": 55.0}, "method": "One small cell of this glass, which a learned potential quenched from the melt. r²SCAN-D3 in the DFT code relaxed the atoms without spin, in a cell whose volume the potential had set, and HSE06 was run on the result. A gap lies between a cell's highest filled and lowest empty levels at Γ. The gap without tail states leaves about four orbitals per hundred atoms out of each band. The formation energy is from the elements' crystals, with no correction. The quench is many orders of magnitude faster than any real melt's, and the glass has no hydrogen or pores, so a deposited film may be denser or lighter. This composition may crystallise or unmix when it is really melted. In tests r²SCAN-D3 lowered the potential's resting cells by 20 to 75 meV/atom, so the potential's structures are approximate. No glass with Sb and without Ge was compared with measurements. In such selenides this potential has given Sb four Se at 2.72 Å, where measured Ge–Ga–Sb–Se glasses have three at 2.58 Å, so this network may be its artefact.", "check_against_measurements": "None of these values has been checked against measurements.", "atoms_in_the_cell": {"As": 30, "Sb": 6, "Se": 44}, "shows_crystalline_order": false, "formation_energy_ev_per_atom": -0.044, "r2scan_gap_ev": 1.07, "r2scan_gap_without_tail_states_ev": 1.594, "hse06_gap_ev": 1.492, "hse06_gap_without_tail_states_ev": 2.042, "relaxation": {"converged": true, "steps": 17, "energy_change_ev": -1.588, "largest_force_left_ev_per_angstrom": 0.051}, "structure_from_the_learned_potential": {"cubic_cell_side_angstrom": 13.44, "positions_angstrom": {"As": [[3.673, 5.335, 1.276], [12.721, 0.691, 10.86], [12.622, 10.796, 6.017], [11.687, 6.519, 4.663], [13.426, 4.999, 3.407], [10.57, 6.686, 12.449], [9.237, 10.529, 4.639], [0.438, 0.304, 6.979], [7.156, 6.945, 1.177], [5.908, 1.697, 9.731], [7.338, 3.402, 2.326], [8.409, 11.326, 12.213], [4.288, 9.852, 0.229], [0.998, 7.298, 12.243], [6.825, 8.4, 8.446], [9.972, 9.349, 1.226], [4.088, 1.538, 6.808], [5.189, 8.65, 11.587], [7.359, 13.198, 6.279], [2.379, 2.402, 10.548], [2.221, 10.496, 4.551], [9.595, 1.664, 9.045], [10.312, 11.126, 6.856], [4.194, 6.437, 3.496], [5.549, 11.685, 3.017], [10.181, 11.632, 10.438], [3.137, 8.849, 10.13], [10.975, 9.288, 10.06], [3.459, 12.742, 1.917], [4.267, 4.337, 4.846]], "Sb": [[10.112, 5.132, 8.871], [10.377, 2.729, 4.645], [1.452, 7.463, 6.691], [4.635, 5.606, 8.185], [0.283, 2.747, 0.475], [8.191, 1.312, 13.022]], "Se": [[1.334, 8.238, 4.236], [2.394, 4.943, 6.334], [6.559, 6.572, 3.481], [12.391, 4.884, 1.267], [8.654, 3.498, 10.34], [7.239, 4.692, 0.277], [11.418, 2.974, 8.175], [6.406, 10.129, 1.351], [7.052, 13.246, 11.182], [2.162, 7.226, 0.935], [6.182, 4.765, 6.261], [5.602, 0.841, 5.036], [9.415, 7.15, 2.049], [9.144, 8.136, 11.121], [6.629, 6.387, 9.75], [4.61, 10.04, 4.479], [8.726, 12.879, 4.285], [10.165, 8.928, 7.786], [11.576, 2.112, 12.399], [12.599, 13.018, 5.072], [11.889, 8.497, 13.392], [12.619, 6.166, 6.818], [4.064, 12.159, 13.096], [2.526, 3.53, 2.311], [0.382, 11.533, 7.994], [1.4, 4.066, 11.974], [4.585, 2.565, 11.542], [1.532, 0.479, 11.76], [12.984, 2.808, 4.266], [4.512, 0.046, 8.667], [6.295, 1.434, 1.393], [6.208, 10.177, 10.048], [2.416, 0.299, 5.596], [9.707, 5.21, 5.06], [9.225, 12.596, 0.611], [11.149, 10.227, 3.184], [11.935, 5.86, 10.619], [9.653, 2.723, 2.111], [1.754, 11.07, 2.258], [4.74, 8.059, 7.242], [8.127, 1.916, 7.111], [2.595, 6.521, 10.427], [1.515, 9.603, 11.754], [12.11, 11.981, 11.796]]}}, "structure_relaxed_by_dft": {"cubic_cell_side_angstrom": 13.44, "positions_angstrom": {"As": [[3.889, 4.728, 1.067], [12.417, 0.805, 10.556], [12.635, 10.856, 6.252], [11.733, 6.325, 4.394], [0.062, 4.867, 3.288], [10.535, 6.705, 12.568], [9.266, 10.406, 4.692], [0.555, 0.411, 7.208], [7.018, 7.283, 1.185], [6.198, 1.2, 10.049], [7.365, 3.711, 2.32], [8.397, 11.457, 12.312], [4.159, 10.027, 0.139], [1.205, 7.001, 12.262], [6.713, 8.68, 8.238], [10.129, 9.466, 1.26], [4.313, 1.462, 7.009], [5.02, 8.839, 11.536], [7.473, 13.054, 6.409], [2.458, 2.44, 10.199], [2.107, 10.208, 4.698], [9.652, 1.856, 9.127], [10.258, 11.054, 6.921], [4.115, 5.998, 3.243], [5.336, 11.712, 3.112], [10.044, 11.803, 10.426], [2.916, 9.119, 10.199], [10.823, 9.448, 10.301], [3.121, 12.675, 2.161], [4.384, 4.12, 4.888]], "Sb": [[10.122, 5.347, 8.798], [10.36, 2.555, 4.501], [1.443, 7.138, 6.581], [5.019, 5.487, 8.258], [0.436, 2.581, 0.295], [8.387, 1.458, 13.306]], "Se": [[1.324, 7.96, 4.14], [2.511, 4.695, 6.317], [6.36, 6.828, 3.433], [12.698, 4.797, 1.014], [8.525, 3.755, 10.131], [7.18, 5.03, 0.295], [11.394, 3.135, 8.058], [6.256, 10.563, 1.191], [6.553, 13.092, 11.959], [2.855, 6.953, 0.593], [6.32, 4.929, 6.104], [5.78, 0.831, 5.174], [9.202, 7.48, 2.224], [9.054, 8.337, 11.547], [7.11, 6.62, 9.43], [4.545, 10.013, 4.554], [8.697, 12.744, 4.327], [10.178, 8.887, 7.995], [11.593, 2.399, 12.071], [12.742, 13.08, 5.286], [12.033, 8.322, 0.28], [12.635, 5.853, 6.593], [3.435, 12.322, 13.276], [2.499, 3.136, 2.145], [0.252, 11.677, 8.269], [1.543, 3.969, 11.787], [4.57, 2.388, 11.397], [1.395, 0.413, 10.972], [12.883, 2.675, 4.067], [4.807, 13.213, 8.684], [6.312, 1.748, 1.425], [6.253, 10.274, 10.008], [2.583, 0.219, 5.891], [9.767, 5.045, 4.817], [9.422, 12.699, 0.667], [11.241, 10.305, 3.291], [11.89, 6.183, 10.622], [9.664, 3.002, 1.864], [1.596, 10.84, 2.475], [4.44, 7.973, 7.638], [8.115, 1.81, 7.212], [2.392, 6.761, 10.126], [1.258, 9.399, 11.954], [12.032, 12.141, 11.689]]}}, "run_times": ["a learned potential's quench at 0.5 K/ps in LAMMPS, 4 melts to a run, 4 runs (400 atoms): 5,616 to 9,274 s each on 4 vCPUs (AMD EPYC).", "a learned potential's quench of 6 small cells in LAMMPS (80 atoms): 416 s on 4 vCPUs (AMD EPYC).", "r²SCAN-D3 relaxation, 6 runs (80 atoms): 171 to 409 s each on 16 vCPUs (AMD EPYC, Intel Xeon).", "r²SCAN-D3 single point, 6 runs (80 atoms): 10 to 17 s each on 16 vCPUs (AMD EPYC, Intel Xeon).", "HSE06 single point, 6 runs (80 atoms): 27 to 51 s each on 16 vCPUs (AMD EPYC, Intel Xeon)."]}